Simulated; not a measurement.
{"film": "amorphous In–Si oxide (In:Si = 14:1)", "defect": "one added H", "series": "Added H atoms in amorphous In–Si oxide (In:Si = 14:1), from site to site", "method": "Plane-wave PAW DFT in our DFT code, at the one k-point (¼, ¼, ¼) and at the film's own fixed lattice. r²SCAN found the structures, with the middle of a smooth cutoff at 330 eV in the searches and then at 540 eV. HSE06, DD-PBE0 and HISS are single points at those structures, at 510 eV. DD-PBE0 has 1/ε∞ = 0.252 of exact exchange, by the film's calculated ε∞, and HISS is a double range-separated hybrid. An even number of electrons was relaxed without spin, and then tested for a lower magnetic state in r²SCAN, but in the hybrids only at saddles with a narrow gap. \"HSE06, relaxed\" is no single point, but has each structure converged again in HSE06. At each charge DFT relaxed starting structures about the site, and for a full shell that stayed there a learned potential proposed more. The lowest form at the site was taken, which needn't be the lowest in the cell. Where hops were searched, it then settled, step by step, into any lower minimum that it reaches with its electrons kept, either over less than 0.2 eV or, if that minimum is no hop away, by a way no higher than its lowest hop. Values are for the settled form unless they say otherwise. H was searched throughout one sphere, of radius 3.5 Å about an O, so its forms lie at different places. At +1 it's a hydroxyl. At −1 it was searched as H⁻ on metal, and separately as a hydroxyl beside two electrons that metals trap within 4.2 Å of the H, and a level takes the lower of those in each method unless it says otherwise. That second search mostly began by drawing two metals together as the O between them made way, or by making room for a lone pair on any Sn, Sb or Ge. It had no learned potential, hops or settling, so how fast its form arises is unknown, and charge 0 wasn't started from it. A hop moves an O or H by over 1.5 Å to another site, or changes what an H is bonded to. It keeps any trapped electrons at every minimum and saddle on its way, and in r²SCAN has a barrier back of at least 0.15 eV. Its barrier is r²SCAN's highest saddle over the start, with no zero-point energy or correction for images. Where it has several, those within 0.1 eV of that one were tested too, and some lower ones, as where its prefactor is large. Its rate adds the waiting time over any of them that lengthens the wait by a quarter or more in some method. An untested one may still be the slowest. A rate is along that one way, and counts no time in any minimum but the start. A hop's end may fall further. A single hop may be undone, so these aren't the activation energies of diffusion. Climbing-image nudged elastic bands (NEBs) ran towards the likeliest neighbouring minima. A saddle was sought at each hump, and any that converged was relaxed down both sides, until saddles, or NEBs with no hump, joined the two ends, or a few rounds had run. The lowest hops found are given, with each sort of end in turn. Rates are from harmonic transition-state theory with quantum modes and no thermal expansion, times Skodje and Truhlar's tunnelling factor for a parabolic barrier. A prefactor is one saddle's rate divided by exp(−barrier/kT), so it includes the zero-point energy, which the barrier leaves out. Every method's rate has r²SCAN's prefactor, in which any other mode within 15 cm⁻¹ of zero counts as 15. The modes are the whole cell's, at the lower cutoff. Structures and charges are r²SCAN's. A metal counts as bonded to O and to H within 2.65 and 2.45 Å for In and 2.15 and 1.95 Å for Si. A bond to O is broken or made if it passes that by 0.15 Å on both sides. Coordinates are in Å from the O, the vacant site, the H or the middle of two H.", "film's_making": "The film is modelled by 6 cubic and periodic cells of 152 atoms, with no surface and no hydrogen of their own. They're fully oxidised (In at +3, Si at +4), so no cation dopes them, and they have no carriers. A learned potential cooled each from a melt, at 30 K/ps from 1,900 to 700 K, at no pressure. Its cations began mixed at random, and cells so small can't show whether they would separate. 1 more of this film's cells was dropped for beginning to crystallise. r²SCAN relaxed the cells to zero pressure, though a cube keeps a shear stress, mostly of 1 to 2 GPa, and aged them: it put a vacancy (neutral, and +2) or a proton at each O, or a hydride beside each metal atom, relaxed, undid that and relaxed again, and kept forms that were over 0.04 eV lower with no O–O or metal–metal bond. A wider search can still find lower ones. A sputtered or ALD film isn't made so, and its structure may differ.", "known_errors": "A random sample of defects was repeated, across some tens of amorphous oxides of In or Sn with various other cations. At the same structures, 55 r²SCAN barriers differed in VASP by 0.04 eV (root mean square; 5% of their mean). Against the RPA at the same structures, 227 barriers differed by 14% of their mean in r²SCAN, 8% in HSE06, 7% in DD-PBE0 and 18% in HISS (root mean squares). On average r²SCAN's were 7% lower, and HISS's 7% higher. The following tests are of the same methods in amorphous In–Ga–Zn oxides, and not in this film. At 34 sites r²SCAN's search was repeated with twice the effort and another seed. Of their 50 lowest barriers, 37 stayed within 0.05 eV. The rest moved by a median of 24%, and three several-fold, mostly as the defect began in another form. At the full cutoff and with opposite finite differences, 12 hops' r²SCAN prefactors moved by 0.08 of a decade (root mean square; 20%), but the harmonic approximation itself wasn't tested. Converged again in cells eight times as large, in r²SCAN at the lower cutoff, 61 barriers moved by 0.10 eV (root mean square; 12% of their mean), and most where the defect rearranges the film widely. Nine more had saddles whose filled level lay over r²SCAN's conduction edge or within 0.3 eV of it, and at least four of those ionised. Even with their electrons kept at the defect, the nine fell by 25% on average (17% in HSE06 at those structures), and two by over 75%. ", "lab_check": "Nothing that this method gives for defects in this film has been checked against measurements. Against six measured amorphous oxides with Sn or Mg, HSE06's gaps were on average 31% too narrow, and HISS's and DD-PBE0's 12 and 15% off (root mean squares). What follows is of the same method in oxides of In, Ga and Zn alone. We found no measurement of single hops in a film, or of H⁻'s, so only H⁺'s long-range diffusion was tested. For H⁺ in crystalline In₂O₃, HSE06's diffusivity at 450 °C was 6 times the measured one, within our bar of 30 times, but its activation energy was 44% (0.21 eV) too high, which misses our bar of 25%. In amorphous InGaZnO₄, HSE06's diffusivity (a geometric mean of eight cells) was off from four measured ones by a factor of 12 (from the logarithms' root mean square), within the bar of 30, being about 12 times too low at 100 °C and 19 times too high at 400. Its activation energy was 54% (0.44 eV) over the slope through those four, which misses the bar of 25%, and the other methods' were 46 to 68% over. The search was widened after the first comparison, in which HSE06 had a factor of 14 and 61%. The four are from one study, by way of a later paper's figure, of films rich in H whose ratio we took to be 1:1:1, and don't lie on one line: deuterium's slope up to 200 °C is 0.89 eV, and H's from 300 °C is 1.29. In crystalline ZnO, where we set no bar as measured slopes disagree, HSE06's diffusivity at 300 °C was about 85 times two measured ones, which traps may lower. Models of films' anneals and transistors' drift that were built on like calculations have missed their tests against measurements.", "cell": {"atoms": "In56 Si4 O92", "side_Å": 12.57, "film's_density_g/cm³": 6.66}, "site": "cell 3, site 89, an O that was chosen at random, apart from its cell's others", "charges": [{"charge": "+1", "start": {"hydrogen_is": "a hydroxyl", "hydrogen": [{"nearest_O_Å": 0.972, "next_O_Å": 1.93, "between_those_O_Å": 2.55, "nearest_O's_metals": "In at 2.16 Å (6 O), In at 2.21 Å (5 O), In at 2.32 Å (6 O)", "Bader_charge_e": 0.62}]}, "search": "16 relaxations at neighbouring places, 32 NEBs and 20 saddles", "hops": [{"hop": "the proton moves to another O", "saddles_on_the_way": 1, "H_moves_Å": [1.53], "film's_change": {"furthest_move": "In by 0.44 Å", "bonds_broken": "1 In–O"}, "saddle": {"its_unstable_mode_moves_most": "H", "hydrogen": [{"nearest_O_Å": 1.224, "next_O_Å": 1.29, "between_those_O_Å": 2.44, "nearest_O's_metals": "In at 2.16 Å (6 O), In at 2.28 Å (5 O), In at 2.29 Å (6 O)", "Bader_charge_e": 0.61}], "atoms_within_3.5_Å_of_the_moving_H_xyz": "H 0.00 0.00 0.00; O 0.50 0.63 0.92; O 0.03 -0.90 -0.93; In 2.02 -0.90 0.14; O -1.15 -1.58 1.28; O 2.23 0.54 -1.47; In -0.56 -0.07 2.67; In 0.73 -0.04 -2.76; O -0.92 2.52 -1.17; O -2.02 1.39 1.99; In -1.00 2.88 0.91; In 2.35 1.91 1.22; Si -2.67 -1.78 0.74; In -0.81 -2.77 -1.60; O -3.36 -0.43 0.13", "imaginary_wavenumber_cm⁻¹": 1286}, "end": {"hydrogen_is": "a hydroxyl", "hydrogen": [{"nearest_O_Å": 0.979, "next_O_Å": 2.19, "between_those_O_Å": 2.83, "nearest_O's_metals": "In at 2.20 Å (6 O), In at 2.28 Å (5 O), In at 2.32 Å (6 O)", "Bader_charge_e": 0.61}]}, "end_over_the_start_eV": {"r²SCAN": 0.49, "HSE06": 0.48, "DD-PBE0": 0.48, "HISS": 0.48, "HSE06, relaxed": 0.49}, "barrier_eV": {"r²SCAN": 0.84, "HSE06": 0.88, "DD-PBE0": 0.89, "HISS": 0.98, "HSE06, relaxed": 0.89}, "barrier's_range_across_methods": {"eV": 0.14, "percent_of_their_mean": 16}, "zero-point_change_eV": -0.12, "rates": {"100 °C": {"prefactor_THz": 830.0, "log10_of_the_rate_per_second": {"r²SCAN": 3.5, "HSE06": 3.1, "DD-PBE0": 2.9, "HISS": 1.6, "HSE06, relaxed": 2.9}, "range_in_decades": 1.9, "H's_rate_over_D's": 6.9}, "250 °C": {"prefactor_THz": 150.0, "log10_of_the_rate_per_second": {"r²SCAN": 6.1, "HSE06": 5.7, "DD-PBE0": 5.6, "HISS": 4.7, "HSE06, relaxed": 5.6}, "range_in_decades": 1.3, "H's_rate_over_D's": 3.6}, "400 °C": {"prefactor_THz": 70.0, "log10_of_the_rate_per_second": {"r²SCAN": 7.5, "HSE06": 7.3, "DD-PBE0": 7.2, "HISS": 6.5, "HSE06, relaxed": 7.2}, "range_in_decades": 1.0, "H's_rate_over_D's": 2.7}}}, {"hop": "the proton moves to another O", "saddles_on_the_way": 2, "at_the_highest": "H turns on its O", "H_moves_Å": [3.05], "film's_change": {"furthest_move": "O by 0.57 Å", "move_over_0.5_Å": "1 O", "bonds_broken": "1 In–O", "bonds_made": "1 In–O"}, "saddle": {"its_unstable_mode_moves_most": "H", "hydrogen": [{"nearest_O_Å": 0.96, "next_O_Å": 2.44, "between_those_O_Å": 2.66, "nearest_O's_metals": "In at 2.15 Å (6 O), In at 2.15 Å (5 O)", "Bader_charge_e": 0.51}], "atoms_within_3.5_Å_of_the_moving_H_xyz": "H 0.00 0.00 0.00; O -0.62 0.43 -0.60; In 1.73 1.16 1.03; In -1.71 -1.38 -0.98; O -1.44 0.39 1.93; O -0.40 -2.38 0.54; O 2.50 -0.38 -0.33; In 0.38 1.61 -2.10; O 1.52 -0.73 2.12; In -0.43 -1.44 2.51; O 1.73 2.34 -0.73; In 1.88 -2.30 0.56; O 0.61 -0.19 -3.07; O -3.06 -1.12 0.60; O 0.38 2.68 1.94; Si -3.01 0.16 1.58", "imaginary_wavenumber_cm⁻¹": 499}, "end": {"hydrogen_is": "a hydroxyl", "hydrogen": [{"nearest_O_Å": 1.0, "next_O_Å": 1.65, "between_those_O_Å": 2.53, "nearest_O's_metals": "In at 2.18 Å (6 O), In at 2.24 Å (6 O), In at 2.24 Å (5 O)", "Bader_charge_e": 0.58}]}, "end_over_the_start_eV": {"r²SCAN": 0.88, "HSE06": 0.87, "DD-PBE0": 0.87, "HISS": 0.91, "HSE06, relaxed": 0.87}, "barrier_eV": {"r²SCAN": 1.19, "HSE06": 1.15, "DD-PBE0": 1.15, "HISS": 1.16, "HSE06, relaxed": 1.16}, "barrier's_range_across_methods": {"eV": 0.04, "percent_of_their_mean": 3}, "zero-point_change_eV": -0.02, "rates": {"100 °C": {"prefactor_THz": 13.0, "log10_of_the_rate_per_second": {"r²SCAN": -2.9, "HSE06": -2.4, "DD-PBE0": -2.4, "HISS": -2.5, "HSE06, relaxed": -2.5}, "range_in_decades": 0.5, "H's_rate_over_D's": 1.5}, "250 °C": {"prefactor_THz": 13.0, "log10_of_the_rate_per_second": {"r²SCAN": 1.7, "HSE06": 2.0, "DD-PBE0": 2.0, "HISS": 1.9, "HSE06, relaxed": 1.9}, "range_in_decades": 0.4, "H's_rate_over_D's": 1.4}, "400 °C": {"prefactor_THz": 13.0, "log10_of_the_rate_per_second": {"r²SCAN": 4.2, "HSE06": 4.5, "DD-PBE0": 4.5, "HISS": 4.4, "HSE06, relaxed": 4.4}, "range_in_decades": 0.3, "H's_rate_over_D's": 1.4}}}, {"hop": "the proton moves to another O", "saddles_on_the_way": 1, "H_moves_Å": [2.18], "film's_change": {"furthest_move": "In by 0.30 Å"}, "saddle": {"its_unstable_mode_moves_most": "H", "hydrogen": [{"nearest_O_Å": 1.29, "next_O_Å": 1.3, "between_those_O_Å": 2.57, "nearest_O's_metals": "In at 2.13 Å (5 O), In at 2.28 Å (6 O), In at 2.31 Å (6 O)", "Bader_charge_e": 0.6}], "atoms_within_3.5_Å_of_the_moving_H_xyz": "H 0.00 0.00 0.00; O 0.37 -1.23 -0.13; O -0.17 1.29 -0.05; In 1.40 -0.72 -1.92; O 1.24 0.22 2.34; O 2.69 0.08 -0.49; O -0.39 -0.01 -2.80; In 2.26 -1.34 1.14; In -0.27 2.04 2.03; In 1.56 2.41 -0.62; O -2.73 -1.10 1.11; O -0.46 -2.20 2.21; O -1.45 0.62 3.08; In -0.22 -3.41 -0.64; In -2.06 2.66 -0.92", "imaginary_wavenumber_cm⁻¹": 1490}, "end": {"hydrogen_is": "a hydroxyl", "hydrogen": [{"nearest_O_Å": 0.971, "next_O_Å": 2.4, "between_those_O_Å": 2.92, "nearest_O's_metals": "In at 2.16 Å (6 O), In at 2.22 Å (7 O), In at 2.34 Å (5 O)", "Bader_charge_e": 0.61}]}, "end_over_the_start_eV": {"r²SCAN": 0.34, "HSE06": 0.4, "DD-PBE0": 0.4, "HISS": 0.47, "HSE06, relaxed": 0.4}, "barrier_eV": {"r²SCAN": 1.2, "HSE06": 1.48, "DD-PBE0": 1.49, "HISS": 1.87, "HSE06, relaxed": 1.48}, "barrier's_range_across_methods": {"eV": 0.67, "percent_of_their_mean": 45}, "zero-point_change_eV": -0.22, "rates": {"100 °C": {"prefactor_THz": 400000.0, "log10_of_the_rate_per_second": {"r²SCAN": 1.4, "HSE06": -2.4, "DD-PBE0": -2.5, "HISS": -7.6, "HSE06, relaxed": -2.3}, "range_in_decades": 9.1, "H's_rate_over_D's": 15.2}, "250 °C": {"prefactor_THz": 25000.0, "log10_of_the_rate_per_second": {"r²SCAN": 4.9, "HSE06": 2.1, "DD-PBE0": 2.0, "HISS": -1.6, "HSE06, relaxed": 2.2}, "range_in_decades": 6.5, "H's_rate_over_D's": 4.4}, "400 °C": {"prefactor_THz": 8200.0, "log10_of_the_rate_per_second": {"r²SCAN": 7.0, "HSE06": 4.8, "DD-PBE0": 4.7, "HISS": 1.9, "HSE06, relaxed": 4.9}, "range_in_decades": 5.0, "H's_rate_over_D's": 3.0}}, "notes": ["Its prefactor is unusually large, as the modes are much softer at the saddle. The harmonic rate may be too high."]}]}, {"charge": "−1", "start": {"hydrogen_is": "H on metal", "hydrogen": [{"nearest_O_Å": 2.265, "its_metals": "In at 1.83 Å (5 O), In at 1.96 Å (6 O)", "Bader_charge_e": -0.42}]}, "search": "22 relaxations at neighbouring places, 17 NEBs and 24 saddles", "ionising": "It can give electrons to the conduction band, as it becomes a hydroxyl. In r²SCAN the lowest such way found has its top 0.60 eV over the start. That is only an upper bound, and has no rate, since the band lies well over its true edge at this k-point.", "hops": [{"hop": "H moves among the metals", "saddles_on_the_way": 1, "at_the_highest": "a rearrangement on the way", "H_moves_Å": [3.57], "film's_change": {"furthest_move": "O by 0.78 Å", "move_over_0.5_Å": "1 O", "bonds_broken": "2 In–O", "bonds_made": "2 In–O"}, "saddle": {"its_unstable_mode_moves_most": "H", "hydrogen": [{"nearest_O_Å": 2.301, "its_metals": "In at 1.72 Å (4 O)", "Bader_charge_e": -0.35}], "atoms_within_3.5_Å_of_the_moving_H_xyz": "H 0.00 0.00 0.00; In 1.25 -0.74 -0.93; O 0.10 2.28 -0.28; O -0.38 0.17 2.59; O -2.53 -0.73 0.02; In -1.74 1.77 -1.12; In -0.08 2.15 1.77; O -0.03 -2.13 -1.95; O 1.67 -2.35 0.39; In 0.77 -1.75 2.27; O 2.98 0.57 -0.40; O -1.68 0.33 -2.63; O -2.21 2.03 1.23; In -2.50 0.12 2.12; In -2.08 -1.61 -2.03; O -0.74 -2.90 1.45; In 2.21 2.56 -0.55; O 2.45 -0.33 2.46", "imaginary_wavenumber_cm⁻¹": 65}, "end": {"hydrogen_is": "H on metal", "hydrogen": [{"nearest_O_Å": 2.366, "its_metals": "In at 1.74 Å (5 O)", "Bader_charge_e": -0.38}]}, "end_over_the_start_eV": {"r²SCAN": -0.49, "HSE06": -0.54, "DD-PBE0": -0.55, "HISS": -0.65}, "barrier_eV": {"r²SCAN": 0.37, "HSE06": 0.3, "DD-PBE0": 0.3, "HISS": 0.22}, "barrier's_range_across_methods": {"eV": 0.15, "percent_of_their_mean": 51}, "zero-point_change_eV": -0.01, "rates": {"100 °C": {"prefactor_THz": 13.0, "log10_of_the_rate_per_second": {"HSE06": 9.0, "DD-PBE0": 9.1, "HISS": 10.2}, "range_in_decades": 1.2, "H's_rate_over_D's": 1.1}, "250 °C": {"prefactor_THz": 12.0, "log10_of_the_rate_per_second": {"HSE06": 10.2, "DD-PBE0": 10.2, "HISS": 11.0}, "range_in_decades": 0.8, "H's_rate_over_D's": 1.1}, "400 °C": {"prefactor_THz": 13.0, "log10_of_the_rate_per_second": {"HSE06": 10.8, "DD-PBE0": 10.9, "HISS": 11.5}, "range_in_decades": 0.7, "H's_rate_over_D's": 1.0}}}, {"hop": "H moves among the metals", "saddles_on_the_way": 1, "H_moves_Å": [5.12], "film's_change": {"furthest_move": "O by 0.89 Å", "move_over_0.5_Å": "1 O", "bonds_broken": "1 In–O", "bonds_made": "3 In–O"}, "saddle": {"its_unstable_mode_moves_most": "H", "hydrogen": [{"nearest_O_Å": 2.172, "its_metals": "In at 1.92 Å (5 O), In at 2.11 Å (5 O), In at 2.32 Å (6 O)", "Bader_charge_e": -0.45}], "atoms_within_3.5_Å_of_the_moving_H_xyz": "H 0.00 0.00 0.00; In 0.43 -0.76 -1.71; In -0.60 1.88 0.76; O -1.10 0.01 1.87; In 0.07 -1.83 1.43; O -0.40 1.17 -1.98; O 1.84 -0.53 1.74; O 2.33 0.38 -1.20; O 0.83 -2.49 -0.48; O 1.07 1.95 2.18; In 1.46 2.23 -1.72; O -2.69 1.81 0.15; In -3.16 -0.01 1.22; Si 1.78 0.65 2.85; O -3.22 -0.88 -0.89; O 0.37 3.45 -0.36; O -1.51 -3.06 0.76", "imaginary_wavenumber_cm⁻¹": 181}, "end": {"hydrogen_is": "H on metal", "hydrogen": [{"nearest_O_Å": 2.46, "its_metals": "In at 1.83 Å (5 O), In at 2.10 Å (5 O)", "Bader_charge_e": -0.39}]}, "end_over_the_start_eV": {"r²SCAN": -0.33, "HSE06": -0.16, "DD-PBE0": -0.16, "HISS": -0.04}, "barrier_eV": {"r²SCAN": 0.44, "HSE06": 0.41, "DD-PBE0": 0.41, "HISS": 0.41}, "barrier's_range_across_methods": {"eV": 0.03, "percent_of_their_mean": 7}, "zero-point_change_eV": -0.04, "rates": {"100 °C": {"prefactor_THz": 160.0, "log10_of_the_rate_per_second": {"HSE06": 8.6, "DD-PBE0": 8.6, "HISS": 8.6}, "range_in_decades": 0.0, "H's_rate_over_D's": 1.4}, "250 °C": {"prefactor_THz": 130.0, "log10_of_the_rate_per_second": {"HSE06": 10.1, "DD-PBE0": 10.1, "HISS": 10.1}, "range_in_decades": 0.0, "H's_rate_over_D's": 1.3}, "400 °C": {"prefactor_THz": 110.0, "log10_of_the_rate_per_second": {"HSE06": 11.0, "DD-PBE0": 11.0, "HISS": 11.0}, "range_in_decades": 0.0, "H's_rate_over_D's": 1.2}}, "notes": ["At the saddle, in r²SCAN, the highest filled level lies over the conduction edge or within 0.3 eV of it, so in a larger cell the band may take its electrons."]}, {"hop": "H moves among the metals", "saddles_on_the_way": 2, "H_moves_Å": [4.0], "film's_change": {"furthest_move": "O by 1.19 Å", "move_over_0.5_Å": "1 O", "bonds_broken": "4 In–O", "bonds_made": "1 In–O"}, "saddle": {"its_unstable_mode_moves_most": "H", "hydrogen": [{"nearest_O_Å": 2.247, "its_metals": "In at 1.83 Å (5 O), In at 2.01 Å (5 O), In at 2.24 Å (5 O)", "Bader_charge_e": -0.43}], "atoms_within_3.5_Å_of_the_moving_H_xyz": "H 0.00 0.00 0.00; In -0.65 0.76 -1.54; In -1.36 -0.29 1.46; In 1.34 -1.73 0.47; O -0.51 -2.11 -0.57; O -1.21 1.84 0.76; O 0.51 -0.81 2.34; O 1.47 0.85 -1.94; O 2.70 -0.03 0.92; In 2.58 1.61 -0.40; O -2.89 0.98 -1.46; O -1.27 -0.40 -3.16; O -0.74 2.74 -2.04", "imaginary_wavenumber_cm⁻¹": 105}, "end": {"hydrogen_is": "H on metal", "hydrogen": [{"nearest_O_Å": 2.264, "its_metals": "In at 1.80 Å (5 O), In at 1.90 Å (5 O)", "Bader_charge_e": -0.42}]}, "end_over_the_start_eV": {"r²SCAN": -0.16, "HSE06": -0.24, "DD-PBE0": -0.24, "HISS": -0.34}, "barrier_eV": {"r²SCAN": 0.45, "HSE06": 0.44, "DD-PBE0": 0.45, "HISS": 0.5}, "barrier's_range_across_methods": {"eV": 0.06, "percent_of_their_mean": 14}, "zero-point_change_eV": -0.03, "rates": {"100 °C": {"prefactor_THz": 6.9, "log10_of_the_rate_per_second": {"HSE06": 6.9, "DD-PBE0": 6.8, "HISS": 6.0}, "range_in_decades": 0.8, "H's_rate_over_D's": 1.1}, "250 °C": {"prefactor_THz": 5.9, "log10_of_the_rate_per_second": {"HSE06": 8.5, "DD-PBE0": 8.5, "HISS": 7.9}, "range_in_decades": 0.6, "H's_rate_over_D's": 1.1}, "400 °C": {"prefactor_THz": 5.5, "log10_of_the_rate_per_second": {"HSE06": 9.4, "DD-PBE0": 9.4, "HISS": 9.0}, "range_in_decades": 0.5, "H's_rate_over_D's": 1.1}}}], "notes": ["At the start, in r²SCAN, the highest filled level lies over the conduction edge or within 0.3 eV of it, so in a larger cell the band may take its electrons.", "At the start, relaxing in HSE06 led to another structure, with a move of 0.5 Å, so that has no value."]}], "note_on_the_runs": "A run of rough relaxations has up to four, with the time of all and the steps of the longest.", "run_times": ["rough r²SCAN relaxations of a search, in our DFT code, 10 runs (153 atoms): 181 to 845 s each on 4 vCPUs (AMD EPYC, Intel Xeon).", "rough r²SCAN bands, with their saddles and descents, in our DFT code, 49 runs (153 atoms): 334 to 4,706 s each on 4 vCPUs (AMD EPYC, Intel Xeon).", "r²SCAN saddle search and single point, in our DFT code, 7 runs (153 atoms): 190 to 762 s each on 8 vCPUs (AMD EPYC, Intel Xeon).", "single points in HSE06, DD-PBE0, HISS, with the search for lower states, in our DFT code, 10 runs (153 atoms): 571 to 1,299 s each on 16 vCPUs (AMD EPYC, Intel Xeon).", "HSE06 saddle search and single point, in our DFT code, 5 runs (153 atoms): 662 to 1,250 s each on 16 vCPUs (AMD EPYC, Intel Xeon).", "r²SCAN relaxation and single point, in our DFT code, 6 runs (153 atoms): 170 to 493 s each on 8 vCPUs (AMD EPYC, Intel Xeon).", "HSE06 relaxation and single point, in our DFT code, 5 runs (153 atoms): 317 to 423 s each on 16 vCPUs (AMD EPYC).", "the whole cell's rough r²SCAN force constants, by finite differences, in our DFT code, 8 runs (153 atoms): 132 to 160 s each on one H100.", "single points in HSE06, DD-PBE0, HISS, with the search for lower states, in our DFT code, 2 runs (153 atoms): 38 to 52 s each on one H100.", "HSE06 saddle search and single point, in our DFT code (153 atoms): 63 s on one H100.", "HSE06 relaxation and single point, in our DFT code (153 atoms): 31 s on one H100."]}